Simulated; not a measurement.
{"formula": "Sr2CuSn6", "space_group": "Amm2", "property": "electric field gradients and quadrupole couplings", "method": {"name": "r²SCAN", "program": "dft", "known_error": "In our tests on 74 crystals, 83 quadrupole couplings of various elements lay typically 10% from the measured ones, and within 25% four times in five, though small ones can be far off."}, "notes": ["The gradients are for atoms at rest. Vzz is the tensor's principal value of largest size. A coupling is the size of eQVzz/h, for the isotope's tabulated quadrupole moment Q (Stone, IAEA, INDC(NDS)-0833, 2021). A site's number counts its element's sites in the structure's order.", "Spin–orbit coupling is left out, which can move the gradients at and beside Sn. In our tests it moved some heavy elements' by next to nothing, and Bi's in Bi₂Se₃ by over half.", "The remaining notes are on the crystal's structure and ground state.", "r²SCAN puts grey tin, the reference for Sn, about 0.1 eV per atom too far below white tin, the metal (against the real difference in Mehl et al., arXiv:2010.07168). So a metal's formation energy can be about 0.1 eV too high for each Sn atom, as our fit to measured intermetallics also finds, with a wide scatter. That changes its energy above the hull only where elemental Sn is a competing phase."], "caution": "Some of these results are doubtful; see the notes after them.", "values": {"sites": {"Sr1": {"Vzz_1e21_V_per_m2": -1.73, "asymmetry": 0.37, "isotope": "87Sr", "quadrupole_coupling_size_MHz": 12.7, "highest_NQR_line_MHz": 2.1}, "Sr2": {"Vzz_1e21_V_per_m2": -1.94, "asymmetry": 0.76, "isotope": "87Sr", "quadrupole_coupling_size_MHz": 14.3, "highest_NQR_line_MHz": 2.27}, "Cu": {"Vzz_1e21_V_per_m2": -2.44, "asymmetry": 0.02, "Vzz_axis": "along c (towards a neighbouring Sn)", "isotope": "63Cu", "quadrupole_coupling_size_MHz": 13.0, "highest_NQR_line_MHz": 6.49}, "Sn1": {"Vzz_1e21_V_per_m2": -12.6, "asymmetry": 0.73}, "Sn2": {"Vzz_1e21_V_per_m2": -8.84, "asymmetry": 0.6}, "Sn3": {"Vzz_1e21_V_per_m2": 12.3, "asymmetry": 0.86}, "Sn4": {"Vzz_1e21_V_per_m2": -8.66, "asymmetry": 0.74}, "Sn5": {"Vzz_1e21_V_per_m2": 5.93, "asymmetry": 0.27}, "Sn6": {"Vzz_1e21_V_per_m2": -10.8, "asymmetry": 0.6}}}, "structure": {"cell": {"a": 4.578, "b": 4.499, "c": 24.8}, "sites": [["Sr", "2a", 0, 0, 0], ["Sr", "2a", 0, 0, 0.3357], ["Cu", "2b", 0.5, 0, 0.5561], ["Sn", "2a", 0, 0, 0.6115], ["Sn", "2a", 0, 0, 0.7274], ["Sn", "2b", 0.5, 0, 0.1117], ["Sn", "2b", 0.5, 0, 0.2278], ["Sn", "2b", 0.5, 0, 0.4524], ["Sn", "2b", 0.5, 0, 0.882]], "relaxed_in": "r²SCAN", "starting_structure": "a calculated one from the Alexandria database"}, "ground_state": {"method": "r²SCAN", "program": "dft", "energy_above_hull_meV_per_atom": 38, "magnetic_order": "none"}, "notes_on_the_results": {"notes": ["By Löwdin's projections, Cu's d orbitals hold 9.73 electrons, and dxy + dx²−y² − (dxz + dyz)/2 − dz² is −0.03, with z along the axis of Vzz. These counts move charge from anions to cations, so they compare only between sites with like neighbours, and to about 0.03 electron. A positive imbalance makes Vzz more positive, but uneven p orbitals, which aren't counted, often outweigh it.", "At Sr1, Sr2, Sn1, Sn2, Sn3, Sn4, Sn5 and Sn6, a coarser mesh of k-points may change the gradient by up to a quarter, or by 0.04 × 10²¹ V/m² where it is small.", "Where the asymmetry is near 1, Vzz's sign and axis say little."]}, "run_times": {"this_property": ["r²SCAN single point with electric field gradients, 2 runs (9 atoms): 25 s (720 k-points) and 63 s (1,600 k-points) on 16 vCPUs (AMD EPYC).", "r²SCAN single point (9 atoms, 432 k-points): 72 s on 4 vCPUs (AMD EPYC).", "Together these used 28 vCPU-minutes."]}}